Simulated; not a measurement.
{"formula": "Rb2TcClF5", "space_group": "I4mm", "property": "altermagnetism and spin splitting", "method": {"name": "r²SCAN", "program": "dft", "known_error": "Its classing of a given order agreed with a second analysis for all 137 antiferromagnets in our tests, so it is as sure as the calculated order and structure."}, "notes": ["In the calculated order, spins are opposed in all of the Tc–Tc pairs at 6.23 Å and in none at 6.52 Å. The real crystal's pattern can be another.", "The remaining notes are on the crystal's structure and ground state.", "r²SCAN can choose the wrong magnetic order, or give one to a crystal that really has none."], "caution": "The crystal's structure or ground state is in some doubt; see the notes after the results.", "structure": {"cell": {"a": 6.525, "c": 8.378}, "sites": [["Rb", "4b", 0, 0.5, 0], ["Tc", "2a", 0, 0, 0.243], ["Cl", "2a", 0, 0, 0.9627], ["F", "2a", 0, 0, 0.474], ["F", "8c", 0.2106, 0.2106, 0.2453]], "relaxed_in": "r²SCAN", "starting_structure": "a calculated one from the Alexandria database"}, "values": {"is_altermagnet": false, "largest_spin_moment_within_a_sphere_μB": 1.69}, "ground_state": {"method": "r²SCAN", "program": "dft", "energy_above_hull_meV_per_atom": 40, "magnetic_order": "antiferromagnetic"}, "notes_on_the_results": {"notes": ["It isn't an altermagnet, since a translation takes one spin's atoms to the other's, which makes the two spins' bands the same at every k-point. None of the orders that were searched is one.", "The remaining notes are on the crystal's structure and ground state.", "Without a U, the gap in r²SCAN of a compound with moments on an open d shell can be several times too narrow."]}}